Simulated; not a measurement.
{"material": "amorphous Zr₁O₁.₂₂N₀.₅₂ on Si", "family": "amorphous insulators on silicon, germanium and other cubic channels", "design": {"channel": "Si", "host": "Zr", "guest": null, "share": 0.2, "nitrogen": 0.3}, "what": "one periodic stack of amorphous Zr₁O₁.₂₂N₀.₅₂ and Si(001), with two interfaces", "formula": "Zr42N26O61Si88", "method": "A stack is periodic, with two abrupt interfaces on Si(001), and has no native oxide, interlayer, hydrogen or fixed charge. The insulator has just enough extra anions to take the electrons of the faces' cut bonds. The insulator was melted and quenched between the faces by the learned potential PET-MAD, with every mass set to 25 u, under restraints that keep the channel whole, its back bonds free of anions, the anions apart and the film unpolarised. Then r²SCAN relaxed it for up to about eight steps at one k-point, with the channel's inner planes held, and lined up the two sides by the potentials at their atoms. The insulator's edges are medians over 6 cells of the glass alone, which PET-MAD quenched and r²SCAN relaxed. They are from PBE0 with 1/ε∞ of exact exchange, in one snapshot of PET-MAD's zero-point and 300 K vibrations. The channel's edges are HSE06's at r²SCAN's lattice, with the valence edge raised as spin–orbit coupling raises r²SCAN's. The code is our DFT code, but for the channel's lattice and spin–orbit shift and the glass's ε∞, which are VASP's.", "check_against_measurements": {"summary": "This method failed its check, against internal photoemission from one group on 12 channels and photoemission from seven groups on silicon. Between channels, a change in the insulator's conduction edge over the channel's valence edge was 0.68 eV off (root mean square), where 0.5 was allowed and predicting no change gives 0.70. A change of insulator was 0.69 eV off for electrons, against 0.64, and 0.87 for holes, against 0.92. Without silica, both were about twice as far off as predicting no change. Against internal photoemission, the conduction edges of insulators other than silica lay 0.5 eV too low on silicon, on average, and 0.5 eV too high on germanium. Barriers for holes were 0.7 eV too high on average, and Al₂O₃'s and HfO₂'s on silicon 0.9 to 2.3 eV too high. Nine of the alloy channels weren't compared, SiGe among them. The channel's gap, which the barrier for electrons subtracts, is unchecked, as are the density, the permittivity and the bonds.", "properties": {}}, "caveats": ["The potential feels no long-range field, and it sets where the ions near the interface end up, and so the interface's dipole. Melting eight pairs again in r²SCAN moved their mean barriers by up to 0.7 eV, and the standard errors leave that out.", "A stack has a gap if r²SCAN gives it over 0.3 eV at its one k-point. The others are averaged in, and the mean is unsound if they are the majority.", "By our own rule, a cell is partly crystallised if its cations' strongest Bragg peak is over half a perfect crystal's. Glassy ones have 0.15 to 0.4 of it, and some lie between.", "The hybrid's gaps of these glasses can miss those of real films by about 2 eV either way. Silica's is 9.9 eV against a measured 8.9 (Afanas'ev and Stesmans, 2000)."], "why_null": "On silicon, melts by this potential put the conduction edges of Al₂O₃, AlN and ZrO₂ 0.9 to 1.7 eV below those from internal photoemission, so such melts' barriers are left null where the cations are mostly Al or mostly Zr.", "against_photoemission": "This very pair wasn't compared. In the check's ZrO₂ on Si, the insulator's conduction edge over the channel's valence edge is 0.57 eV below the median of 3 series of measurements (whose values span 1.0 eV), and the barrier for holes is 0.30 eV above the median of 3 series of measurements (whose values span 0.6 eV). Nitrogen moves the valence edge, and this design may miss by another amount.", "this_stack": {"electron_barrier_ev": null, "hole_barrier_ev": null, "r2scan_gap_at_one_k_point_ev": 1.106}, "mean_of_all_stacks": {"electron_barrier_ev": null, "hole_barrier_ev": null, "percent_with_a_gap": 90.0}, "partly_crystallised": false, "strongest_bragg_peak_of_the_cations": 0.239, "mean_atom_of_the_channel_faces": {"bonds_to_insulator_anions": 2.0, "bonds_to_insulator_cations": 0.0, "bonds_along_the_face": 0.0, "share_with_under_four_bonds": 0.0}, "largest_force_left_ev_angstrom": 0.051, "quench_ps": 13.8, "structure_from_learned_potential": {"lattice_angstrom": [[10.88, 0.0, 0.0], [0.0, 10.88, 0.0], [0.0, 0.0, 30.09]], "sites_fractional": [["Si", 0.9634, 0.9888, 0.4477], ["Si", 0.2856, 0.2664, 0.4551], ["Si", 0.9798, 0.4694, 0.4572], ["Si", 0.28, 0.7622, 0.455], ["Si", 0.4819, 0.9661, 0.4501], ["Si", 0.7514, 0.2859, 0.4595], ["Si", 0.4804, 0.4876, 0.4459], ["Si", 0.7862, 0.7558, 0.4585], ["Si", 0.1261, 0.3646, 0.4122], ["Si", 0.3768, 0.117, 0.4076], ["Si", 0.1285, 0.8783, 0.4121], ["Si", 0.3677, 0.6262, 0.4034], ["Si", 0.6248, 0.3767, 0.4053], ["Si", 0.8553, 0.1359, 0.4084], ["Si", 0.6337, 0.8633, 0.4099], ["Si", 0.8894, 0.6217, 0.4097], ["Si", 0.9972, 0.2473, 0.3638], ["Si", 0.2461, 0.9999, 0.3625], ["Si", 0.0071, 0.7524, 0.3637], ["Si", 0.242, 0.4945, 0.3624], ["Si", 0.5005, 0.2466, 0.362], ["Si", 0.7458, 0.9992, 0.3625], ["Si", 0.5025, 0.7489, 0.3618], ["Si", 0.7534, 0.5046, 0.3628], ["Si", 0.125, 0.125, 0.3164], ["Si", 0.375, 0.375, 0.3164], ["Si", 0.125, 0.625, 0.3164], ["Si", 0.375, 0.875, 0.3164], ["Si", 0.625, 0.125, 0.3164], ["Si", 0.875, 0.375, 0.3164], ["Si", 0.625, 0.625, 0.3164], ["Si", 0.875, 0.875, 0.3164], ["Si", 0.0, 0.0, 0.2712], ["Si", 0.25, 0.25, 0.2712], ["Si", 0.0, 0.5, 0.2712], ["Si", 0.25, 0.75, 0.2712], ["Si", 0.5, 0.0, 0.2712], ["Si", 0.75, 0.25, 0.2712], ["Si", 0.5, 0.5, 0.2712], ["Si", 0.75, 0.75, 0.2712], ["Si", 0.125, 0.375, 0.226], ["Si", 0.375, 0.125, 0.226], ["Si", 0.125, 0.875, 0.226], ["Si", 0.375, 0.625, 0.226], ["Si", 0.625, 0.375, 0.226], ["Si", 0.875, 0.125, 0.226], ["Si", 0.625, 0.875, 0.226], ["Si", 0.875, 0.625, 0.226], ["Si", 0.0, 0.25, 0.1808], ["Si", 0.25, 0.0, 0.1808], ["Si", 0.0, 0.75, 0.1808], ["Si", 0.25, 0.5, 0.1808], ["Si", 0.5, 0.25, 0.1808], ["Si", 0.75, 0.0, 0.1808], ["Si", 0.5, 0.75, 0.1808], ["Si", 0.75, 0.5, 0.1808], ["Si", 0.125, 0.125, 0.1356], ["Si", 0.375, 0.375, 0.1356], ["Si", 0.125, 0.625, 0.1356], ["Si", 0.375, 0.875, 0.1356], ["Si", 0.625, 0.125, 0.1356], ["Si", 0.875, 0.375, 0.1356], ["Si", 0.625, 0.625, 0.1356], ["Si", 0.875, 0.875, 0.1356], ["Si", 0.9951, 0.0123, 0.0897], ["Si", 0.2462, 0.25, 0.0891], ["Si", 0.9953, 0.5069, 0.0887], ["Si", 0.2493, 0.7481, 0.0907], ["Si", 0.4954, 0.009, 0.089], ["Si", 0.748, 0.2508, 0.0876], ["Si", 0.5024, 0.5015, 0.0884], ["Si", 0.7427, 0.7542, 0.0884], ["Si", 0.1263, 0.3831, 0.045], ["Si", 0.3663, 0.1264, 0.0405], ["Si", 0.1229, 0.8809, 0.0498], ["Si", 0.3805, 0.633, 0.0432], ["Si", 0.6209, 0.3723, 0.0406], ["Si", 0.8791, 0.1396, 0.0384], ["Si", 0.6228, 0.8919, 0.043], ["Si", 0.8624, 0.6264, 0.0412], ["Si", 0.9896, 0.2925, 0.9925], ["Si", 0.2628, 0.969, 0.9989], ["Si", 0.9686, 0.7907, 0.007], ["Si", 0.2708, 0.4896, 0.0], ["Si", 0.4658, 0.2742, 0.9939], ["Si", 0.7649, 0.9974, 0.9938], ["Si", 0.4834, 0.7824, 0.9986], ["Si", 0.7662, 0.4732, 0.9926], ["Zr", 0.6382, 0.0854, 0.5408], ["O", 0.4823, 0.2295, 0.6878], ["Zr", 0.65, 0.1327, 0.8909], ["O", 0.3965, 0.5999, 0.8015], ["Zr", 0.311, 0.3099, 0.6881], ["N", 0.5247, 0.1964, 0.577], ["N", 0.9442, 0.3637, 0.7526], ["O", 0.7223, 0.7398, 0.8463], ["O", 0.7235, 0.0441, 0.9443], ["N", 0.5814, 0.5328, 0.8635], ["O", 0.5619, 0.7255, 0.9575], ["O", 0.8714, 0.8791, 0.4691], ["Zr", 0.4451, 0.958, 0.7537], ["O", 0.1813, 0.5351, 0.9577], ["O", 0.2276, 0.2114, 0.8824], ["Zr", 0.3723, 0.1332, 0.8515], ["Zr", 0.7773, 0.4908, 0.7535], ["Zr", 0.4486, 0.5903, 0.7231], ["O", 0.5353, 0.5422, 0.4936], ["Zr", 0.7547, 0.9827, 0.7793], ["N", 0.4122, 0.838, 0.4736], ["N", 0.0714, 0.6962, 0.6918], ["O", 0.4939, 0.7661, 0.874], ["O", 0.3814, 0.3841, 0.4671], ["O", 0.3516, 0.1003, 0.7856], ["Zr", 0.8857, 0.6682, 0.8281], ["O", 0.9965, 0.427, 0.6673], ["Zr", 0.5011, 0.8259, 0.6203], ["O", 0.0635, 0.7116, 0.8434], ["O", 0.5312, 0.227, 0.9476], ["O", 0.9768, 0.811, 0.5605], ["N", 0.3812, 0.728, 0.6632], ["Zr", 0.0629, 0.9043, 0.8208], ["Zr", 0.1383, 0.0886, 0.6502], ["O", 0.4853, 0.0212, 0.8853], ["O", 0.743, 0.3964, 0.6939], ["Zr", 0.2219, 0.8267, 0.6895], ["N", 0.7511, 0.6887, 0.5109], ["O", 0.9928, 0.0722, 0.4914], ["N", 0.4313, 0.7072, 0.5712], ["Zr", 0.9115, 0.2298, 0.8033], ["N", 0.8865, 0.3928, 0.9683], ["O", 0.5248, 0.0452, 0.4929], ["N", 0.0458, 0.0966, 0.8007], ["Zr", 0.2168, 0.3788, 0.9141], ["N", 0.3414, 0.4418, 0.8697], ["O", 0.757, 0.0994, 0.8352], ["Zr", 0.4678, 0.1101, 0.6343], ["N", 0.8494, 0.4, 0.4774], ["O", 0.0482, 0.7588, 0.9632], ["N", 0.6085, 0.5833, 0.7639], ["Zr", 0.2725, 0.117, 0.5605], ["O", 0.0934, 0.4849, 0.8795], ["Zr", 0.067, 0.5116, 0.7239], ["O", 0.7318, 0.1814, 0.6671], ["O", 0.256, 0.2259, 0.5057], ["Zr", 0.8599, 0.4125, 0.8941], ["O", 0.9491, 0.2691, 0.8688], ["Zr", 0.5469, 0.3653, 0.5447], ["Zr", 0.2598, 0.816, 0.5663], ["Zr", 0.789, 0.799, 0.5742], ["O", 0.0972, 0.9705, 0.705], ["O", 0.611, 0.975, 0.6395], ["O", 0.2729, 0.4918, 0.6789], ["O", 0.8816, 0.6192, 0.8991], ["Zr", 0.0328, 0.7136, 0.6217], ["O", 0.9522, 0.1193, 0.6577], ["O", 0.0755, 0.2461, 0.9498], ["Zr", 0.0972, 0.0886, 0.9054], ["N", 0.0989, 0.1238, 0.5841], ["O", 0.209, 0.8929, 0.7752], ["N", 0.1589, 0.2222, 0.7077], ["N", 0.1855, 0.6204, 0.5903], ["Zr", 0.1749, 0.0791, 0.7533], ["O", 0.9292, 0.6147, 0.7613], ["Zr", 0.7966, 0.0105, 0.6532], ["O", 0.0295, 0.5118, 0.5087], ["Zr", 0.3613, 0.8611, 0.9035], ["O", 0.7093, 0.3089, 0.8968], ["O", 0.6233, 0.8718, 0.5492], ["O", 0.184, 0.0156, 0.9558], ["Zr", 0.5194, 0.3938, 0.9073], ["O", 0.6645, 0.3422, 0.7782], ["O", 0.3723, 0.4523, 0.5648], ["Zr", 0.0772, 0.6543, 0.9137], ["O", 0.243, 0.9753, 0.8686], ["Zr", 0.7069, 0.5452, 0.641], ["O", 0.997, 0.9568, 0.8812], ["O", 0.6857, 0.5092, 0.9465], ["Zr", 0.509, 0.4282, 0.8081], ["N", 0.2376, 0.6899, 0.503], ["O", 0.8732, 0.6115, 0.5937], ["O", 0.3476, 0.9884, 0.6978], ["Zr", 0.9112, 0.2825, 0.6909], ["O", 0.7832, 0.9217, 0.7127], ["N", 0.3698, 0.872, 0.9741], ["Zr", 0.5516, 0.7175, 0.8105], ["O", 0.4412, 0.7723, 0.7499], ["N", 0.671, 0.2475, 0.5067], ["Zr", 0.2387, 0.5717, 0.835], ["Zr", 0.0083, 0.9975, 0.5505], ["O", 0.8647, 0.8853, 0.987], ["O", 0.5913, 0.063, 0.7411], ["Zr", 0.819, 0.5202, 0.5353], ["Zr", 0.5319, 0.7309, 0.5154], ["O", 0.6641, 0.7173, 0.6181], ["O", 0.1744, 0.5133, 0.7768], ["N", 0.3666, 0.3862, 0.969], ["N", 0.3826, 0.9645, 0.5938], ["N", 0.2972, 0.1984, 0.6301], ["Zr", 0.2117, 0.5335, 0.5316], ["O", 0.4214, 0.4086, 0.7452], ["O", 0.5923, 0.8985, 0.797], ["N", 0.5064, 0.2641, 0.8541], ["O", 0.7912, 0.6305, 0.6955], ["N", 0.6829, 0.4564, 0.5763], ["Zr", 0.6552, 0.6622, 0.9045], ["Zr", 0.9013, 0.7711, 0.717], ["O", 0.1929, 0.9581, 0.531], ["O", 0.5291, 0.5266, 0.6618], ["O", 0.2488, 0.7107, 0.8907], ["O", 0.8132, 0.0021, 0.5769], ["N", 0.8995, 0.8471, 0.7871], ["Zr", 0.3557, 0.5708, 0.6211], ["Zr", 0.6396, 0.2346, 0.7229], ["O", 0.8333, 0.4856, 0.8265], ["O", 0.8826, 0.8315, 0.6423], ["O", 0.8141, 0.1511, 0.7495], ["N", 0.1545, 0.8667, 0.6261]]}, "structure_after_r2scan": {"lattice_angstrom": [[10.88, 0.0, 0.0], [0.0, 10.88, 0.0], [0.0, 0.0, 30.09]], "sites_fractional": [["Si", 0.9688, 0.9835, 0.4479], ["Si", 0.2862, 0.2619, 0.455], ["Si", 0.9832, 0.4641, 0.4562], ["Si", 0.2852, 0.7542, 0.4561], ["Si", 0.4822, 0.9626, 0.4533], ["Si", 0.7557, 0.2785, 0.4587], ["Si", 0.4827, 0.4817, 0.4465], ["Si", 0.7903, 0.7519, 0.4587], ["Si", 0.129, 0.3608, 0.4115], ["Si", 0.3792, 0.1129, 0.4085], ["Si", 0.1326, 0.8734, 0.413], ["Si", 0.372, 0.6228, 0.4036], ["Si", 0.6267, 0.3715, 0.4056], ["Si", 0.8602, 0.1305, 0.4084], ["Si", 0.6357, 0.8638, 0.4115], ["Si", 0.8912, 0.6181, 0.4093], ["Si", 0.9976, 0.2459, 0.3632], ["Si", 0.2464, 0.9987, 0.3627], ["Si", 0.0073, 0.7514, 0.3636], ["Si", 0.2437, 0.4938, 0.3621], ["Si", 0.4999, 0.2449, 0.3619], ["Si", 0.7465, 0.9978, 0.3624], ["Si", 0.5036, 0.75, 0.3622], ["Si", 0.7525, 0.5028, 0.3626], ["Si", 0.125, 0.125, 0.3164], ["Si", 0.375, 0.375, 0.3164], ["Si", 0.125, 0.625, 0.3164], ["Si", 0.375, 0.875, 0.3164], ["Si", 0.625, 0.125, 0.3164], ["Si", 0.875, 0.375, 0.3164], ["Si", 0.625, 0.625, 0.3164], ["Si", 0.875, 0.875, 0.3164], ["Si", 0.0, 0.0, 0.2712], ["Si", 0.25, 0.25, 0.2712], ["Si", 0.0, 0.5, 0.2712], ["Si", 0.25, 0.75, 0.2712], ["Si", 0.5, 0.0, 0.2712], ["Si", 0.75, 0.25, 0.2712], ["Si", 0.5, 0.5, 0.2712], ["Si", 0.75, 0.75, 0.2712], ["Si", 0.125, 0.375, 0.226], ["Si", 0.375, 0.125, 0.226], ["Si", 0.125, 0.875, 0.226], ["Si", 0.375, 0.625, 0.226], ["Si", 0.625, 0.375, 0.226], ["Si", 0.875, 0.125, 0.226], ["Si", 0.625, 0.875, 0.226], ["Si", 0.875, 0.625, 0.226], ["Si", 0.0, 0.25, 0.1808], ["Si", 0.25, 0.0, 0.1808], ["Si", 0.0, 0.75, 0.1808], ["Si", 0.25, 0.5, 0.1808], ["Si", 0.5, 0.25, 0.1808], ["Si", 0.75, 0.0, 0.1808], ["Si", 0.5, 0.75, 0.1808], ["Si", 0.75, 0.5, 0.1808], ["Si", 0.125, 0.125, 0.1356], ["Si", 0.375, 0.375, 0.1356], ["Si", 0.125, 0.625, 0.1356], ["Si", 0.375, 0.875, 0.1356], ["Si", 0.625, 0.125, 0.1356], ["Si", 0.875, 0.375, 0.1356], ["Si", 0.625, 0.625, 0.1356], ["Si", 0.875, 0.875, 0.1356], ["Si", 0.9956, 0.0109, 0.0901], ["Si", 0.247, 0.2495, 0.0897], ["Si", 0.9952, 0.5066, 0.0893], ["Si", 0.2498, 0.748, 0.0909], ["Si", 0.4958, 0.0072, 0.089], ["Si", 0.7494, 0.2497, 0.0882], ["Si", 0.5023, 0.502, 0.0889], ["Si", 0.7427, 0.7543, 0.0884], ["Si", 0.1274, 0.3831, 0.0461], ["Si", 0.3655, 0.1249, 0.0412], ["Si", 0.1219, 0.8787, 0.0503], ["Si", 0.3824, 0.6348, 0.0433], ["Si", 0.6208, 0.3708, 0.0423], ["Si", 0.882, 0.1397, 0.0388], ["Si", 0.6226, 0.8905, 0.0421], ["Si", 0.862, 0.625, 0.0417], ["Si", 0.9893, 0.2961, 0.994], ["Si", 0.2532, 0.9747, 0.9994], ["Si", 0.9703, 0.7863, 0.0073], ["Si", 0.2753, 0.4871, 0.0024], ["Si", 0.4708, 0.2699, 0.9959], ["Si", 0.7692, 0.9961, 0.9953], ["Si", 0.4767, 0.7877, 0.9977], ["Si", 0.7614, 0.474, 0.9943], ["Zr", 0.6432, 0.0752, 0.5402], ["O", 0.4944, 0.2121, 0.6886], ["Zr", 0.6634, 0.1286, 0.8908], ["O", 0.4111, 0.5799, 0.8011], ["Zr", 0.3249, 0.2966, 0.6887], ["N", 0.5365, 0.1871, 0.5776], ["N", 0.9588, 0.3534, 0.7516], ["O", 0.736, 0.7196, 0.8457], ["O", 0.7327, 0.0427, 0.9453], ["N", 0.5938, 0.5201, 0.8637], ["O", 0.5377, 0.7406, 0.9503], ["O", 0.8763, 0.8749, 0.4702], ["Zr", 0.4598, 0.9461, 0.7549], ["O", 0.1869, 0.5313, 0.9597], ["O", 0.2407, 0.2041, 0.8855], ["Zr", 0.3831, 0.1186, 0.8547], ["Zr", 0.7885, 0.4786, 0.7514], ["Zr", 0.4563, 0.5751, 0.7235], ["O", 0.5419, 0.5312, 0.4944], ["Zr", 0.77, 0.9734, 0.7795], ["N", 0.4189, 0.8278, 0.4746], ["N", 0.0822, 0.6837, 0.6925], ["O", 0.5036, 0.7541, 0.8685], ["O", 0.3788, 0.3824, 0.4669], ["O", 0.3644, 0.0847, 0.7884], ["Zr", 0.899, 0.6451, 0.8297], ["O", 0.0143, 0.4129, 0.6671], ["Zr", 0.5103, 0.8136, 0.6215], ["O", 0.0731, 0.7008, 0.8449], ["O", 0.5373, 0.2241, 0.9493], ["O", 0.9885, 0.8018, 0.5609], ["N", 0.3931, 0.7125, 0.6647], ["Zr", 0.0694, 0.8903, 0.8217], ["Zr", 0.1535, 0.0759, 0.6505], ["O", 0.5043, 0.011, 0.886], ["O", 0.7581, 0.3839, 0.6928], ["Zr", 0.2328, 0.812, 0.6898], ["N", 0.7568, 0.681, 0.5104], ["O", 0.0014, 0.0658, 0.4917], ["N", 0.4404, 0.6963, 0.5724], ["Zr", 0.9214, 0.2241, 0.8035], ["N", 0.8827, 0.3946, 0.9708], ["O", 0.5071, 0.0416, 0.4984], ["N", 0.0552, 0.0877, 0.801], ["Zr", 0.2268, 0.3703, 0.9178], ["N", 0.3551, 0.4321, 0.8733], ["O", 0.7684, 0.0925, 0.8347], ["Zr", 0.4793, 0.097, 0.6345], ["N", 0.8534, 0.3935, 0.4763], ["O", 0.0465, 0.7534, 0.9626], ["N", 0.6211, 0.5663, 0.7624], ["Zr", 0.2869, 0.1051, 0.5587], ["O", 0.1064, 0.4731, 0.8813], ["Zr", 0.0823, 0.4972, 0.7252], ["O", 0.7465, 0.1688, 0.667], ["O", 0.2583, 0.2207, 0.506], ["Zr", 0.8849, 0.3944, 0.8965], ["O", 0.9661, 0.2418, 0.8709], ["Zr", 0.5546, 0.3557, 0.545], ["Zr", 0.2685, 0.8036, 0.5659], ["Zr", 0.7988, 0.7896, 0.5736], ["O", 0.1153, 0.9595, 0.7054], ["O", 0.6228, 0.9622, 0.6398], ["O", 0.2849, 0.4793, 0.6806], ["O", 0.8979, 0.5989, 0.8992], ["Zr", 0.0415, 0.6988, 0.622], ["O", 0.9668, 0.105, 0.6574], ["O", 0.0712, 0.258, 0.9488], ["Zr", 0.0959, 0.0919, 0.9043], ["N", 0.1149, 0.11, 0.5843], ["O", 0.2173, 0.883, 0.7775], ["N", 0.1726, 0.2086, 0.7081], ["N", 0.1947, 0.6089, 0.5902], ["Zr", 0.1875, 0.0667, 0.7553], ["O", 0.9385, 0.6009, 0.7615], ["Zr", 0.81, 0.9978, 0.6527], ["O", 0.0341, 0.506, 0.5076], ["Zr", 0.3805, 0.8478, 0.9054], ["O", 0.7252, 0.3047, 0.8992], ["O", 0.6323, 0.8639, 0.5479], ["O", 0.1648, 0.0302, 0.9604], ["Zr", 0.5283, 0.3869, 0.9089], ["O", 0.6794, 0.3291, 0.7777], ["O", 0.3809, 0.4396, 0.5658], ["Zr", 0.0897, 0.6467, 0.9151], ["O", 0.2618, 0.9669, 0.8744], ["Zr", 0.7155, 0.533, 0.6401], ["O", 0.0098, 0.9485, 0.8811], ["O", 0.6727, 0.5158, 0.9509], ["Zr", 0.5239, 0.4108, 0.8084], ["N", 0.2462, 0.6771, 0.5035], ["O", 0.8833, 0.6011, 0.5929], ["O", 0.3662, 0.9714, 0.6984], ["Zr", 0.927, 0.2698, 0.6905], ["O", 0.8001, 0.9131, 0.7132], ["N", 0.3603, 0.8779, 0.9751], ["Zr", 0.5661, 0.7028, 0.8079], ["O", 0.4505, 0.7574, 0.7514], ["N", 0.6756, 0.2359, 0.5057], ["Zr", 0.2566, 0.5603, 0.8376], ["Zr", 0.0186, 0.9881, 0.5499], ["O", 0.8659, 0.8816, 0.9884], ["O", 0.6052, 0.0539, 0.7431], ["Zr", 0.8276, 0.5114, 0.5342], ["Zr", 0.5402, 0.7203, 0.5158], ["O", 0.6739, 0.7062, 0.617], ["O", 0.1859, 0.5051, 0.7787], ["N", 0.3706, 0.3823, 0.9725], ["N", 0.3926, 0.9521, 0.5945], ["N", 0.3103, 0.1866, 0.6302], ["Zr", 0.2161, 0.5197, 0.5314], ["O", 0.4347, 0.3911, 0.7456], ["O", 0.6119, 0.8815, 0.7945], ["N", 0.5197, 0.254, 0.8554], ["O", 0.8005, 0.6187, 0.6951], ["N", 0.6926, 0.4461, 0.5758], ["Zr", 0.6538, 0.656, 0.9033], ["Zr", 0.9109, 0.7574, 0.7174], ["O", 0.2042, 0.9473, 0.5302], ["O", 0.5395, 0.512, 0.6613], ["O", 0.2634, 0.6992, 0.8915], ["O", 0.8244, 0.9906, 0.5772], ["N", 0.9107, 0.8333, 0.7878], ["Zr", 0.3644, 0.5584, 0.6211], ["Zr", 0.6539, 0.2218, 0.7222], ["O", 0.8565, 0.4581, 0.8278], ["O", 0.8931, 0.8183, 0.6427], ["O", 0.8295, 0.1431, 0.7495], ["N", 0.1674, 0.8504, 0.6269]]}, "definitions": "The barrier for holes is the channel's valence edge less the insulator's, and that for electrons is the insulator's conduction edge less the channel's. By our own rule, the glass's valence edge passes over one filled level for every 20 anions, which in oxides usually puts it 0.2 to 0.7 eV under the highest, and with nitrogen can put it further. Its conduction edge passes over up to as many empty levels that are spread over fewer than ten atoms.", "run_times": ["r²SCAN and HSE06 on the channel's crystal in our DFT code (8 atoms): 26 s on 16 vCPUs (Intel Xeon).", "melt, quench and vibrations of the glass with PET-MAD, 6 runs (104 atoms): 971 to 1,063 s each on 4 vCPUs (Intel Xeon).", "r²SCAN relaxation of the glass in our DFT code, 6 runs (104 atoms): 170 to 737 s each on 16 vCPUs (AMD EPYC, Intel Xeon).", "levels of the glass in our DFT code, once with HSE06 and twice with dielectric-dependent PBE0, 6 runs (104 atoms): 196 to 288 s each on 16 vCPUs (AMD EPYC).", "melt and quench of the insulator on the channel with PET-MAD, 10 runs (217 atoms): 793 to 1,263 s each on 16 vCPUs (AMD EPYC, Intel Xeon).", "r²SCAN relaxation of the stack in our DFT code, 10 runs (217 atoms): 101 to 197 s each on 16 vCPUs (AMD EPYC, Intel Xeon)."]}